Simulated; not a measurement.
{"material": "Ag₉In₄", "family": "alloyed compounds of solder joints and wire bonds", "design": {"compound": "Ag9In4", "pad_additive": "none", "pad_percent": 40, "solder_additive": "none", "solder_percent": 50}, "formula": "Ag9In4", "started_from": "a measured structure of the plain compound (Brandon et al., Acta Crystallographica B, 1977; Crystallography Open Database 2105384)", "space_group_of_that_start": "P-43m", "method": "r²SCAN, at 0 K, with the cell and atoms relaxed and without spin–orbit coupling", "check_against_measurements": {"summary": "For plain compounds the change of volume passed its check against diffraction, where differences between two missed by 1.6 percentage points (root mean square, 106 crystals), or 2.1 for those of Fe and Co (19). So did an additive's effect on it in alloys without Fe or Co, missing by 0.8 in 10 series. The heat was compared with calorimetry on 52 crystals, and on 11 additions, whose effects it missed by 3.7 kJ for each mole of atoms, against a bar of 2.5, and the energy above rivals is unchecked.", "properties": {"change of volume": {"bar": "missed, with an error in an additive's effect of 1.01 percentage points in alloys with Fe or Co, the only ones that missed, against a bar of 1 and 1.7 for predicting no change", "least_change_taken_as_resolved": "2.2 percentage points"}, "heat of reaction": {"bar": "missed, with an error in a change of 11 kJ for each mole of atoms, against a bar of 8 and 27 for predicting no change", "least_change_taken_as_resolved": "11.1 kJ/mol of atoms"}}}, "warnings": "The compound is in the lowest of the ordered structures that were tried, which isn't always the one that is known, and it may form only when hot or under pressure. Most measured compounds of Cu, Ni, Fe and Co give out more heat than is calculated, so a positive heat needn't mean that one doesn't form. The rivals are the elements and a list of binary compounds, calculated in the same way, with no solid solutions or ternary compounds. Phonons aren't tested.", "volume_change_on_forming_from_the_solid_elements_percent": -6.21, "heat_of_formation_kJ_per_mole_of_atoms": -5.41, "energy_above_its_rivals_kJ_per_mole_of_atoms": -1.41, "rivals_lowest_mixture_by_shares_of_the_atoms": {"Ag3In": 0.862, "AgIn2": 0.138}, "largest_move_of_an_atom_on_relaxing_angstrom": 0.15, "largest_strain_of_the_cells_shape_percent": 0.0, "passes_the_test_of_stability": true, "test_of_stability": "On relaxing, no atom moves by over 0.6 Å and the cell's shape strains by at most 12%. The crystal also lies at most 5 kJ for each mole of atoms above its rivals, or, if the compound without additives already lies above its own rivals, at most 5 kJ more than that.", "volume_cubic_angstrom_per_atom": 18.808, "density_g_per_cm3": 9.712, "structure_before_relaxing": {"cell_angstrom": [[9.922, 0.0, 0.0], [0.0, 9.922, 0.0], [0.0, 0.0, 9.922]], "symbols": ["Ag", "Ag", "Ag", "Ag", "Ag", "Ag", "Ag", "Ag", "Ag", "Ag", "Ag", "Ag", "Ag", "Ag", "Ag", "Ag", "Ag", "Ag", "Ag", "Ag", "Ag", "Ag", "Ag", "Ag", "Ag", "Ag", "Ag", "Ag", "Ag", "Ag", "Ag", "Ag", "Ag", "Ag", "Ag", "Ag", "In", "In", "In", "In", "In", "In", "In", "In", "In", "In", "In", "In", "In", "In", "In", "In"], "fractional_positions": [[0.105, 0.105, 0.105], [0.105, 0.895, 0.895], [0.895, 0.895, 0.105], [0.895, 0.105, 0.895], [0.338, 0.338, 0.338], [0.338, 0.662, 0.662], [0.662, 0.662, 0.338], [0.662, 0.338, 0.662], [0.818, 0.818, 0.818], [0.818, 0.182, 0.182], [0.182, 0.182, 0.818], [0.182, 0.818, 0.182], [0.354, 0.0, 0.0], [0.0, 0.646, 0.0], [0.646, 0.0, 0.0], [0.0, 0.354, 0.0], [0.0, 0.0, 0.646], [0.0, 0.0, 0.354], [0.145, 0.5, 0.5], [0.5, 0.855, 0.5], [0.855, 0.5, 0.5], [0.5, 0.145, 0.5], [0.5, 0.5, 0.855], [0.5, 0.5, 0.145], [0.18, 0.18, 0.534], [0.18, 0.82, 0.466], [0.82, 0.82, 0.534], [0.82, 0.18, 0.466], [0.534, 0.18, 0.18], [0.466, 0.18, 0.82], [0.534, 0.82, 0.82], [0.466, 0.82, 0.18], [0.18, 0.534, 0.18], [0.82, 0.466, 0.18], [0.82, 0.534, 0.82], [0.18, 0.466, 0.82], [0.622, 0.622, 0.622], [0.622, 0.378, 0.378], [0.378, 0.378, 0.622], [0.378, 0.622, 0.378], [0.308, 0.308, 0.03], [0.308, 0.692, 0.97], [0.692, 0.692, 0.03], [0.692, 0.308, 0.97], [0.03, 0.308, 0.308], [0.97, 0.308, 0.692], [0.03, 0.692, 0.692], [0.97, 0.692, 0.308], [0.308, 0.03, 0.308], [0.692, 0.97, 0.308], [0.692, 0.03, 0.692], [0.308, 0.97, 0.692]]}, "structure_after_relaxing": {"cell_angstrom": [[9.9261, 0.0, -0.0], [-0.0, 9.9261, 0.0], [-0.0, 0.0, 9.9261]], "symbols": ["Ag", "Ag", "Ag", "Ag", "Ag", "Ag", "Ag", "Ag", "Ag", "Ag", "Ag", "Ag", "Ag", "Ag", "Ag", "Ag", "Ag", "Ag", "Ag", "Ag", "Ag", "Ag", "Ag", "Ag", "Ag", "Ag", "Ag", "Ag", "Ag", "Ag", "Ag", "Ag", "Ag", "Ag", "Ag", "Ag", "In", "In", "In", "In", "In", "In", "In", "In", "In", "In", "In", "In", "In", "In", "In", "In"], "fractional_positions": [[0.10507, 0.10507, 0.10507], [0.10507, 0.89493, 0.89493], [0.89493, 0.89493, 0.10507], [0.89493, 0.10507, 0.89493], [0.32905, 0.32905, 0.32905], [0.32905, 0.67095, 0.67095], [0.67095, 0.67095, 0.32905], [0.67095, 0.32905, 0.67095], [0.82585, 0.82585, 0.82585], [0.82585, 0.17415, 0.17415], [0.17415, 0.17415, 0.82585], [0.17415, 0.82585, 0.17415], [0.35616, -0.0, -0.0], [-0.0, 0.64384, -0.0], [0.64384, -0.0, -0.0], [-0.0, 0.35616, -0.0], [-0.0, -0.0, 0.64384], [-0.0, -0.0, 0.35616], [0.14317, 0.5, 0.5], [0.5, 0.85683, 0.5], [0.85683, 0.5, 0.5], [0.5, 0.14317, 0.5], [0.5, 0.5, 0.85683], [0.5, 0.5, 0.14317], [0.18294, 0.18294, 0.52991], [0.18294, 0.81706, 0.47009], [0.81706, 0.81706, 0.52991], [0.81706, 0.18294, 0.47009], [0.52991, 0.18294, 0.18294], [0.47009, 0.18294, 0.81706], [0.52991, 0.81706, 0.81706], [0.47009, 0.81706, 0.18294], [0.18294, 0.52991, 0.18294], [0.81706, 0.47009, 0.18294], [0.81706, 0.52991, 0.81706], [0.18294, 0.47009, 0.81706], [0.62117, 0.62117, 0.62117], [0.62117, 0.37883, 0.37883], [0.37883, 0.37883, 0.62117], [0.37883, 0.62117, 0.37883], [0.3102, 0.3102, 0.03381], [0.3102, 0.6898, 0.96619], [0.6898, 0.6898, 0.03381], [0.6898, 0.3102, 0.96619], [0.03381, 0.3102, 0.3102], [0.96619, 0.3102, 0.6898], [0.03381, 0.6898, 0.6898], [0.96619, 0.6898, 0.3102], [0.3102, 0.03381, 0.3102], [0.6898, 0.96619, 0.3102], [0.6898, 0.03381, 0.6898], [0.3102, 0.96619, 0.6898]]}, "unused_percentage": "Where the design's additive is \"none\", nothing is added, and the percentage beside it has no effect.", "run_times": ["r²SCAN relaxation of the cell, 2 runs (52 atoms): 304 to 772 s each on 16 vCPUs (Intel Xeon).", "r²SCAN bands in the DFT code (52 atoms): 94 s on 16 vCPUs (Intel Xeon)."]}